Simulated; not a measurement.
{"formula": "KReH2Cl8", "space_group": "P-1", "property": "magnetic ground state among collinear orders", "method": {"name": "r²SCAN+rVV10", "program": "dft", "known_error": "On insulators without a U in our tests, it told rightly whether a magnet has a net moment or is an antiferromagnet in 124 of 135, missed measured ordered moments by 0.4 μB on average, and gave an order to 9 of 22 that really have none. Its competing phases and elements may have used any of our builds. Put on one zero, their energies agreed within 0.13 meV per atom in nine of ten, but about one magnetic run in fifty ended in another state."}, "notes": ["The moments are spins alone, and a site's is that within a sphere whose radius is about 0.4 of its atom's shortest bond. That holds only a third to three quarters of a 4d or 5d ion's spin.", "A label such as Cl2 counts that element's sites, in the structure's order.", "The values with spin–orbit coupling rest on a further run, with no atom moved and the spins started along c. All the others leave it out.", "Without a U, the gap in r²SCAN+rVV10 of a compound with moments on an open d shell can be several times too narrow.", "The magnetic orders were compared without spin–orbit coupling, which is strong on Re, and can change which is lowest."], "caution": "Some of these results are doubtful; see the notes after them.", "values": {"magnetic_order": "antiferromagnetic", "kind_of_order_is_decided_in_this_method": false, "net_moment_μB_per_formula_unit": 0.0, "site_moments_μB": {"Re": [1.18, -1.18], "Cl2": [0.05, -0.05]}, "with_spin_orbit": {"sizes_of_spin_moments_μB": {"Re": 1.14}}, "without_it_on_the_same_k_points": {"sizes_of_spin_moments_μB": {"Re": 1.18}}, "list_of_orders": [{"order": "the ground state's order (spins opposed in none of the Re–Re pairs at 5.95 Å, all at 6.30 Å and none at 7.74 Å)", "energy_meV_per_magnetic_atom": -1.0}, {"order": "spins opposed in none of the Re–Re pairs at 5.95 Å, all at 6.30 Å and all at 7.74 Å", "energy_meV_per_magnetic_atom": -0.8}, {"order": "parallel spins", "energy_meV_per_magnetic_atom": 0}, {"order": "spins opposed in none of the Re–Re pairs at 5.95 Å, none at 6.30 Å and all at 7.74 Å", "energy_meV_per_magnetic_atom": 0.1}, {"order": "spins opposed in all of the Re–Re pairs at 5.95 Å, all at 6.30 Å and all at 7.74 Å", "energy_meV_per_magnetic_atom": 22}]}, "structure": {"cell": {"a": 5.95, "b": 6.304, "c": 7.741, "alpha": 72.89, "beta": 80.59, "gamma": 82.08}, "sites": [["K", "1a", 0, 0, 0], ["Re", "1g", 0, 0.5, 0.5], ["H", "2i", 0.3861, 0.1699, 0.2823], ["Cl", "2i", 0.3221, 0.6581, 0.3385], ["Cl", "2i", 0.2057, 0.1444, 0.5566], ["Cl", "2i", 0.0999, 0.5384, 0.7643], ["Cl", "2i", 0.4508, 0.2125, 0.1069]], "relaxed_in": "r²SCAN+rVV10", "starting_structure": "a calculated one from the Alexandria database"}, "ground_state": {"method": "r²SCAN+rVV10", "program": "dft", "energy_above_hull_meV_per_atom": 10}, "notes_on_the_results": {"notes": ["By their coarse meshes of k-points, the list's energies can be several meV off.", "The crystal's relaxation moved far from the starting structure.", "The crystal's strongest bonds, judged by their lengths, formed chains before its relaxation, and now form a three-dimensional network.", "The magnetic order is undecided, since the lowest states are too close to rank with confidence. One of them has a net moment of 2.0 μB per formula unit, and the values are for another. Spins are parallel out to 5.95 Å, and opposed in all of the Re–Re pairs at 6.30 Å and in none at 7.74 Å. The spins form alternating (010) layers, 6.0 Å apart.", "This is the lowest state found from 14 collinear starts. The list's distances and energies, per Re, are from rougher runs with fewer k-points, on the structure relaxed from parallel spins. With the full k-points, and relaxed only where that promised a gain, this state lies 0.8 meV per Re below parallel spins. Relaxing this order promised next to no gain, so its structure is the one to which the parallel start relaxed. The gap depends on the order: in r²SCAN+rVV10 and on the same k-points, another state, with a net moment of 2.0 μB per formula unit, has a gap that is 0.13 eV narrower. The list leaves out further states, from +10.0 up."]}}